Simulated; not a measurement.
{"formula": "TaRu2Zn", "space_group": "P4/mmm", "property": "orbital make-up of the electronic states", "method": {"name": "r²SCAN, with Löwdin's projections of the states", "program": "our DFT code", "known_error": "In our tests on 61 crystals, our DFT code and VASP agreed within 0.05 eV on a centre and 1 point on a share nine times in ten, but another choice of orbitals often changes a share by 10 to 60% of itself, and typically moves a centre by 0.1 eV, or by 0.3 for an early metal's d and 0.7 for a metal's p."}, "notes": ["Our DFT code projects the states on free atoms' orbitals, made orthogonal by Löwdin's method, and our own script averages over energy, so counts and shares are approximate.", "A shell's centre is the mean energy of the middle 80% of its filled states, over all its element's atoms, and its marks are the means around their 10% and 90% points. Its count includes its share of the bonds, so a formally empty shell has one too.", "In our tests against measurement (in arXiv:1505.05245 and arXiv:2007.11150), r²SCAN put the d states of Zn and Cd 1.6 to 3.2 eV too high.", "Energies are from the Fermi level, and states are counted down to −12 eV, or −17 for Ta 5d and Zn 3d. A shell may have gaps between its marks, so its centre is a mean and needn't be a level. Weight in a distant band can pull a mark far out, and the centre too.", "Densities of states are of both spins, and are converged to about 5%, except beside narrow peaks and in dips. Those at the Fermi level are averaged over about 0.1 eV, so beside a steep edge they take in its tail.", "The rest of the states lies in shells that aren't named, such as most elements' outer s, or in no orbital, as between the atoms. Most metals' empty p shells aren't projected on, so their neighbours' counts and shares take in part of that weight.", "These states are calculated without spin–orbit coupling, which would split Ta 5d."], "values": {"filled_shells": {"Ta 5d": {"electrons_per_atom": 3.8, "centre_eV": -3.18, "lower_mark_eV": -5.4, "upper_mark_eV": -1.0}, "Ru 4d": {"electrons_per_atom": 7.5, "centre_eV": -2.39, "lower_mark_eV": -4.8, "upper_mark_eV": -0.5}, "Zn 3d": {"electrons_per_atom": 9.9, "centre_eV": -6.83, "lower_mark_eV": -7.0, "upper_mark_eV": -6.0}}, "states_at_the_fermi_level_per_eV_per_atom": 0.58, "mean_states_per_eV_per_atom_in_ranges_from_the_fermi_level": {"−1.5 to 0 eV": 1.01, "−0.3 to 0 eV": 0.99, "0 to 0.3 eV": 0.43, "0 to 1.5 eV": 0.26}, "shares_at_the_fermi_level_percent": {"Ru 4d": 75, "Ta 5d": 11, "Zn 3d": 2, "the rest": 13}, "states_at_the_fermi_level_per_eV_per_atom_of_its_element": {"Ta 5d": 0.25, "Ru 4d": 0.88, "Zn 3d": 0.041}}, "structure": {"cell": {"a": 4.265, "c": 3.174}, "sites": [["Ta", "1a", 0, 0, 0], ["Ru", "2e", 0, 0.5, 0.5], ["Zn", "1c", 0.5, 0.5, 0]], "relaxed_in": "r²SCAN", "starting_structure": "a calculated one from the Open Quantum Materials Database"}, "ground_state": {"method": "r²SCAN", "program": "our DFT code", "energy_above_hull_meV_per_atom": 62, "magnetic_order": "none"}, "notes_on_the_results": {"notes": ["Within 1.5 eV of the Fermi level the density of states, per eV and atom and averaged over about 0.1 eV, is highest (1.18) at −0.30 eV. Within 1.5 eV of the Fermi level it is lowest (0.11) at +0.95 eV.", "The remaining notes are on the crystal's structure and ground state.", "The crystal lies 62 meV per atom above another structure of this formula, one from OQMD in space group P4/mmm too but with its atoms arranged differently."]}, "run_times": {"this_property": ["Our DFT code, r²SCAN single point with density of states (4 atoms, 704 k-points, 5,376-point k-mesh for the density of states): 39 s on 4 vCPUs (Intel Xeon)."]}}